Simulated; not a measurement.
{"formula": "Ti6TaRh5", "space_group": "Immm", "property": "orbital make-up of the electronic states", "method": {"name": "r²SCAN, with Löwdin's projections of the states", "program": "our DFT code", "known_error": "In our tests on 61 crystals, our DFT code and VASP agreed within 0.05 eV on a centre and 1 point on a share nine times in ten, but another choice of orbitals often changes a share by 10 to 60% of itself, and typically moves a centre by 0.1 eV, or by 0.3 for an early metal's d and 0.7 for a metal's p."}, "notes": ["Our DFT code projects the states on free atoms' orbitals, made orthogonal by Löwdin's method, and our own script averages over energy, so counts and shares are approximate.", "A shell's centre is the mean energy of the middle 80% of its filled states, over all its element's atoms, and its marks are the means around their 10% and 90% points. Its count includes its share of the bonds, so a formally empty shell has one too.", "Energies are from the Fermi level, and states are counted down to −12 eV, or −17 for Ti 3d and Ta 5d. A shell may have gaps between its marks, so its centre is a mean and needn't be a level. Weight in a distant band can pull a mark far out, and the centre too.", "Densities of states are of both spins, and are converged to about 5%, except beside narrow peaks and in dips. Those at the Fermi level are averaged over about 0.1 eV, so beside a steep edge they take in its tail.", "The rest of the states lies in shells that aren't named, such as most elements' outer s, or in no orbital, as between the atoms. Most metals' empty p shells aren't projected on, so their neighbours' counts and shares take in part of that weight.", "These states are calculated without spin–orbit coupling, which would split Ta 5d."], "values": {"filled_shells": {"Ti 3d": {"electrons_per_atom": 2.8, "centre_eV": -2.53, "lower_mark_eV": -4.7, "upper_mark_eV": -0.6}, "Ta 5d": {"electrons_per_atom": 4.4, "centre_eV": -1.85, "lower_mark_eV": -4.3, "upper_mark_eV": -0.6}, "Rh 4d": {"electrons_per_atom": 8.3, "centre_eV": -3.59, "lower_mark_eV": -4.9, "upper_mark_eV": -2.0}}, "states_at_the_fermi_level_per_eV_per_atom": 0.67, "mean_states_per_eV_per_atom_in_ranges_from_the_fermi_level": {"−1.5 to 0 eV": 0.68, "−0.3 to 0 eV": 0.48, "0 to 0.3 eV": 1.02, "0 to 1.5 eV": 1.54}, "shares_at_the_fermi_level_percent": {"Ti 3d": 54, "Rh 4d": 31, "Ta 5d": 4, "the rest": 11}, "states_at_the_fermi_level_per_eV_per_atom_of_its_element": {"Ti 3d": 0.72, "Ta 5d": 0.33, "Rh 4d": 0.5}}, "structure": {"cell": {"a": 4.34, "b": 6.376, "c": 13.016}, "sites": [["Ti", "4g", 0, 0.2504, 0], ["Ti", "8l", 0, 0.2507, 0.333], ["Ta", "2b", 0, 0.5, 0.5], ["Rh", "2c", 0.5, 0.5, 0], ["Rh", "4i", 0, 0, 0.1712], ["Rh", "4j", 0.5, 0, 0.3341]], "relaxed_in": "r²SCAN", "starting_structure": "a calculated one from the Alexandria database"}, "ground_state": {"method": "r²SCAN", "program": "our DFT code", "energy_above_hull_meV_per_atom": 18, "magnetic_order": "none"}, "notes_on_the_results": {"notes": ["Within 1.5 eV of the Fermi level the density of states, per eV and atom and averaged over about 0.1 eV, is highest (1.95) at +1.00 eV. Within 1.5 eV of the Fermi level it is lowest (0.40) at −0.35 eV."]}, "run_times": {"this_property": ["Our DFT code, r²SCAN single point with density of states (12 atoms, 9×9×9 k-mesh, 16×16×16 k-mesh for the density of states): 61 s on 16 vCPUs (AMD EPYC)."]}}